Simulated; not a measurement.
{"formula": "BiCl2F", "space_group": "Immm", "property": "effective masses", "method": {"name": "r²SCAN+rVV10 without spin–orbit coupling or phonons, as the bare bands' conductivity masses, averaged over each edge's carriers at 300 K", "program": "The DFT code and BoltzTraP2 26.3.1", "known_error": "Without spin–orbit coupling, masses in compounds of Tl, Pb, Bi, Po or At can be far off, and in our tests on two lead chalcogenides were about four times the measured ones or more."}, "notes": ["The layers lie in the ab plane.", "A carrier's mass is the harmonic mean over directions.", "The distance to the next band is the least at one k-point, among the states within 0.1 eV of the edge.", "Spin–orbit coupling on its heavy atoms can change the masses markedly.", "Coordinates of k are in the reciprocal axes of the conventional cell.", "The remaining notes are on the crystal's structure and ground state.", "Without spin–orbit coupling, the gap in r²SCAN+rVV10 of a compound of Pb, Bi or Po can be far wider than the real one, as it is in PbTe and Bi₂Te₃.", "With spin–orbit coupling a gap in r²SCAN+rVV10 is usually too narrow, so it needn't be nearer the real one than the gap without."], "caution": "Some of these results are doubtful; see the notes after them.", "values": {"electron_mass_mₑ": 0.73, "electron_masses_by_direction_mₑ": {"along a": 0.3, "along b": 2.3, "along c": 3.5}, "electron_mass_within_layers_mₑ": 0.52, "electron_density_of_states_mass_mₑ": 2.9, "effective_density_of_conduction_states_at_300_K_per_cm3": 1.3e+20, "conduction_bottom_at": "zone-boundary point k = (0, 0.5, 0.5)", "distance_to_the_next_conduction_band_eV": 0.87, "hole_mass_mₑ": 1.4, "hole_masses_by_direction_mₑ": {"along b": 0.6, "along a": 2.3, "along c": 24}, "hole_mass_within_layers_mₑ": 0.95, "hole_density_of_states_mass_mₑ": 3.5, "effective_density_of_valence_states_at_300_K_per_cm3": 1.6e+20, "valence_top_at": "zone-boundary point k = (0.5, 0.5, 0.5)", "distance_to_the_next_valence_band_eV": 1.05}, "structure": {"cell": {"a": 4.105, "b": 4.506, "c": 10.927}, "sites": [["Bi", "2a", 0, 0, 0], ["Cl", "4j", 0.5, 0, 0.1659], ["F", "2d", 0.5, 0, 0.5]], "relaxed_in": "r²SCAN+rVV10", "starting_structure": "a calculated one from the Alexandria database"}, "ground_state": {"method": "r²SCAN+rVV10", "program": "dft", "energy_above_hull_meV_per_atom": 67, "magnetic_order": "none"}, "notes_on_the_results": {"notes": ["HSE06 puts the conduction bottom near k = (0, 0.37, 1), so the electrons' masses may differ from these.", "The remaining notes are on the crystal's structure and ground state.", "The crystal's relaxation moved far from the starting structure."]}, "run_times": {"this_property": ["r²SCAN+rVV10 single point with band energies, 6 runs (4 atoms, 120 k-points): from 5 s (bands at 7 k-points) to 10 s (bands at 320 k-points) on 4 vCPUs (Intel Xeon), summing to 53 s.", "BoltzTraP2, band interpolation and Boltzmann transport (4 atoms, 2 bands, 596 irreducible k-points): 50 s on 4 vCPUs (AMD EPYC).", "Together these used 6.9 vCPU-minutes."]}}